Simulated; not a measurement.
{"fragment": "CHC", "formula": "C2H", "face": "Mo(321)", "about": "Part of a network of reactions for the thermal atomic layer deposition of Mo on itself. The slab was cut from the crystal at rev-vdW-DF2's lattice (a = 3.149 Å), and is 8.2 Å thick, with its lowest 45% of atoms held. It has narrow (110) terraces, between close-packed steps. In rev-vdW-DF2's tests of this slab with Cl, CO and an adatom, a finer k-mesh than the energies' moved an energy of adsorption by up to 0.02 eV (0.9%), a wider cell (where the site was the same) by 0.010 eV (0.5%), and more held layers by 0.007 eV (0.4%), where the percentages are of those energies' mean size.", "method": "Plane-wave PAW DFT. rev-vdW-DF2 made the structures and vibrations, from starts that learned potentials proposed, and r²SCAN+rVV10, optB88-vdW and RPBE are single points on those structures. optB88-vdW is close kin to rev-vdW-DF2, so their agreement shows little, and RPBE has no dispersion, so it binds large fragments too weakly. A star marks what is adsorbed. Each fragment is alone in its cell on a clean face, where a film that grows is crowded and rough. Energies are electronic, with no zero-point energy unless they say so. The slab is Mo66, with its lowest 30 atoms held, in a cell of 1.11 nm² by 22.5 Å, with a dipole correction. Its k-mesh is 2×2 shifted for structures and 3×3 for energies, which are extrapolated from a Gaussian smearing of 0.2 eV. Each energy had a search for lower electronic states. rev-vdW-DF2's also tested for a magnet, and the other methods have spin only where it found one. Free molecules and solids were relaxed in rev-vdW-DF2 too, in cells and meshes of their own, and each method has one cutoff for them and the slab. Atoms count as bonded within 1.22 times the sum of their covalent radii plus 0.1 Å, and hollows of different stacking aren't told apart. Wavenumbers are with the slab held still, so by the reduced mass the stretch of a bond to one of its atoms is too low, by up to about half where that atom is much the lighter.", "search": "The learned potential PET-MAD relaxed 40 starts, which were made by docking it at random sites. It then tried 16 changes to the lowest. Another learned potential relaxed 96 more starts. DFT relaxed 3 of the proposed structures.", "known_errors": ["Against 9 binding energies of H, O and small molecules on Ru, Rh and Ir, derived from measurements, the mean absolute error was 0.33 eV (29% of the mean size) in rev-vdW-DF2, 0.49 (43%) in r²SCAN+rVV10, 0.33 (29%) in optB88-vdW and 0.29 (25%) in RPBE. In rev-vdW-DF2, all of them were too strong. RPBE's error is mostly that of NH₃ and two alkanes, which it binds too weakly or not at all. In rev-vdW-DF2, 7 differences between them of over 0.2 eV (0.61 on average) were 25% off, and 100% had the right sign. So rev-vdW-DF2 missed our pass mark (0.2 eV and 25%, with differences under 50% off and 85% right in sign). Trends between faces are barely tested. No measured case had a halogen, a precursor or a large ligand, or was on Mo or a compound.", "A random 75 early fragments were searched again, about three times as hard and from another seed. In rev-vdW-DF2 that found a state over 0.1 eV lower (3% of a mean formation energy) in 6 of them, by at most 0.8 eV. The larger ones among them had had about 50 to 65 starts on PET-MAD, where later ones have 112."], "formation_energy_eV": {"reaction": "2 CH4(g) → CHC* + 3.5 H2(g)", "rev-vdW-DF2": 1.12, "r²SCAN+rVV10": 1.26, "optB88-vdW": 1.23, "RPBE": 1.88, "range": "0.76 eV, 55% of their mean size (0.14 eV without RPBE)", "signs": "agree"}, "in_rev-vdW-DF2": {"bonded": "C to 4 Mo; C to 3 Mo", "bonds_to_the_slab_Å": {"C1–Mo(s)": [2.13, 2.2, 2.21, 2.33], "C2–Mo(s)": [2.21, 2.24, 2.32]}, "own_bonds_Å": {"C1–C2": 1.43, "C2–H3": 1.1}, "bader_charge_e": -1.43, "bader_charges_e": {"C1": -0.85, "C2": -0.64, "H3": 0.06}, "work_function_eV": {"clean": 4.45, "with_it": 4.43}, "d_band_centre_of_the_bonded_atoms_when_clean_eV": -0.19, "largest_move_of_a_slab_atom_Å": 0.12, "wavenumbers_cm-1": "297 308 379 443 475 694 939 1115 2928", "poses_and_their_eV_above_it_on_the_structures_mesh": [["C to 4 Mo; C to 3 Mo", 0.0], ["C to 3 Mo (×2)", 0.19], ["C to 3 Mo (×2)", 0.23]], "structure_Å": "C1 0.00 0.00 0.18; C2 -1.28 0.11 0.79; H3 -1.40 0.75 1.68; Mo(s) 0.75 -1.27 -1.46; Mo(s) -1.32 0.70 -1.45; Mo(s) 1.58 1.16 -0.65; Mo(s) -1.24 -1.96 0.01; Mo(s) -3.39 -0.11 0.05"}, "run_times": ["a search for a fragment's poses with the learned potential PET-MAD (69 atoms): 71 s on 16 vCPUs (Intel Xeon).", "relaxations with a learned potential, and not DFT (69 atoms): 13 s on one shared H100.", "rev-vdW-DF2 relaxation of a slab, 4 runs (66 to 69 atoms): 29 to 138 s each on 16 vCPUs (AMD EPYC, Intel Xeon).", "rev-vdW-DF2 single point on a slab, with a search for lower electronic states, 3 runs (66 to 69 atoms): 15 to 305 s each on 16 vCPUs (AMD EPYC).", "r²SCAN+rVV10 single point on a slab, with a search for lower electronic states, 2 runs (66 to 69 atoms): 109 to 167 s each on 16 vCPUs (AMD EPYC).", "optB88-vdW single point on a slab, with a search for lower electronic states, 2 runs (66 to 69 atoms): 31 to 67 s each on 16 vCPUs (AMD EPYC, Intel Xeon).", "RPBE single point on a slab, with a search for lower electronic states, 2 runs (66 to 69 atoms): 29 to 129 s each on 16 vCPUs (AMD EPYC, Intel Xeon).", "rev-vdW-DF2 force constants of an adsorbate by finite differences in the DFT code (69 atoms): 635 s on 16 vCPUs (Intel Xeon)."]}